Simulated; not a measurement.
{"formula": "Co2Ga2Sn", "space_group": "P-3m1", "property": "surface energy and work function", "of": {"face": "(0 1 -1 1)", "termination": "Ga, with Co at 0.32 Å beneath it as cut"}, "method": {"name": "r²SCAN on a slab", "program": "dft", "known_error": "In our r²SCAN tests on four faces of Fe and Ni, work functions were 0.25 to 1.0 eV too low, and Fe's mean surface energy matched measurement; other magnets' are untested."}, "notes": ["The slab was started in the crystal's magnetic order, and no other was tried at the face.", "The surface stress is rough: in our test on one face of a metal, it went from 0.8 to 1.9 N/m with the mesh and the thickness.", "The moments are sizes, for each element's outermost atoms, however deep those lie. Each is within a sphere whose radius is about 0.4 of its atom's shortest bond, so a change in that bond at the face changes the value by that alone.", "The cut breaks 15.6 Co–Ga (2.49 to 2.65 Å), 15.6 Ga–Sn (3.01 to 3.02 Å), 7.8 Co–Co (2.79 to 2.82 Å), 7.8 Co–Sn (2.52 Å) and 3.9 Ga–Ga (2.76 Å) bonds per nm², for the two new faces together.", "The slab is bare and stoichiometric. A learned potential (PET-OMat) chose its cut and starting positions, from which r²SCAN relaxed it. A reconstruction may have been missed, and no other thickness was tried.", "The values leave out spin–orbit coupling.", "The remaining notes are on the crystal's structure and ground state.", "r²SCAN puts the magnetic metals Cr, Fe and Co too low in energy beside many of their compounds, so one that has been made can seem unstable, most of all where that element is among its competing phases. r²SCAN puts grey tin, the reference for Sn, about 0.1 eV per atom too far below white tin, the metal (against the real difference in Mehl et al., arXiv:2010.07168). So a metal's formation energy can be about 0.1 eV too high for each Sn atom, as our fit to measured intermetallics also finds, with a wide scatter. That changes its energy above the hull only where elemental Sn is a competing phase.", "r²SCAN can give a metal moments that are too large, or that the real one lacks, and can choose the wrong order."], "caution": "The crystal's structure or ground state is in some doubt; see the notes after the results.", "structure": {"cell": {"a": 4.2, "c": 4.875}, "sites": [["Co", "2d", "1/3", "2/3", 0.143], ["Ga", "2d", "1/3", "2/3", 0.6332], ["Sn", "1a", 0, 0, 0]], "relaxed_in": "r²SCAN", "starting_structure": "a guess, made by putting other elements into a known structure and scaling its cell", "slab": {"atoms": 40, "thickness_A": 11.6, "surface_cell": {"a": 6.43, "b": 8.41, "gamma": 71.3}}}, "values": {"surface_energy_J_per_m2": 1.06, "work_function_eV": 4.3, "tensile_surface_stress_averaged_over_directions_N_per_m": 1.0, "outer_atoms_move_out_from_slab_middle_A": {"Ga": -0.38}, "moment_within_spheres_of_topmost_atoms_μB": {"Co": 1.39}, "their_moment_within_spheres_in_the_crystal_μB": {"Co": 0.64}}, "ground_state": {"method": "r²SCAN", "program": "dft", "energy_above_hull_meV_per_atom": 126, "magnetic_order": "antiferromagnetic"}, "notes_on_the_results": {"notes": ["The remaining notes are on the crystal's structure and ground state.", "In its magnetic order, a distortion strains the crystal by up to 0.4% and shifts atoms by up to 0.01 Å, which is averaged out in the structure that is given."]}, "run_times": {"this_property": ["The learned potential PET-OMat, first guess at the structure, which DFT may not use (10 atoms): 8 s on 4 vCPUs (AMD EPYC).", "The learned potential PET-OMat, screening and relaxations of candidate slabs, 3 runs (at most 96 atoms): from 53 s (1 face) to 3.7 min (12 faces) on 16 vCPUs (AMD EPYC), summing to 5.7 min.", "r²SCAN relaxation in a fixed cell, 4 runs (spin-polarised, cell with vacuum): from 80 s (30 atoms, 45 k-points, 5 steps) to 5.8 min (40 atoms, 40 k-points, 7 steps) on 16 vCPUs (Intel Xeon), summing to 13 min.", "r²SCAN single point, 8 runs (spin-polarised): from 43 s (10 atoms, 1,404 k-points) to 5.3 min (40 atoms, 84 k-points, cell with vacuum) on 16 vCPUs, summing to 18 min.", "Together these used 9.9 vCPU-hours.", "These runs were for 4 cuts of its faces together."]}}